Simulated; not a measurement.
{"formula": "Na2Ca2ReO6", "space_group": "C2/m", "property": "effective masses", "method": {"name": "r²SCAN without spin–orbit coupling or phonons, as the bare bands' conductivity masses, averaged over each edge's carriers at 300 K", "program": "The DFT code and BoltzTraP2 26.3.1"}, "notes": ["A carrier's mass is the harmonic mean over directions.", "The distance to the next band is the least at one k-point, among the states within 0.1 eV of the edge.", "Spin–orbit coupling on its heavy atoms can change the masses markedly.", "The moments are held in their order, which a real crystal may have lost at 300 K. Another order, even of nearly the same energy, can halve or double a heavy mass.", "Values are capped at 50 mₑ. A heavier mass is only rough, and the interpolation's noise can make it far too light.", "The remaining notes are on the crystal's structure and ground state.", "The magnetic orders were compared without spin–orbit coupling, which is strong on Re, and can change which is lowest.", "r²SCAN can choose the wrong magnetic order, or give one to a crystal that really has none."], "caution": "Some of these results are doubtful; see the notes after them.", "values": {"electron_mass_mₑ": 5.1, "electron_masses_by_direction_mₑ": {"along a": 2.8, "along b": 5.0, "normal to the ab plane": 41}, "electron_density_of_states_mass_mₑ": 6.5, "effective_density_of_conduction_states_at_300_K_per_cm3": 4.2e+20, "distance_to_the_next_conduction_band_of_its_spin_eV": 0.17, "hole_mass_mₑ": 12, "hole_masses_by_direction_mₑ": {"along a": 4.5, "normal to the ab plane": "over 50", "along b": "over 50"}, "hole_density_of_states_mass_mₑ": 13, "effective_density_of_valence_states_at_300_K_per_cm3": 1.2e+21, "distance_to_the_next_valence_band_of_its_spin_eV": 2.5}, "structure": {"cell": {"a": 5.786, "b": 9.678, "c": 5.787, "beta": 107.55}, "sites": [["Na", "4g", 0, 0.1552, 0], ["Ca", "4h", 0, 0.3387, 0.5], ["Re", "2c", 0, 0, 0.5], ["O", "4i", 0.2174, 0, 0.2988], ["O", "8j", 0.1938, 0.1452, 0.6934]], "relaxed_in": "r²SCAN", "starting_structure": "a calculated one from the Alexandria database"}, "ground_state": {"method": "r²SCAN", "program": "dft", "energy_above_hull_meV_per_atom": 82, "magnetic_order": "antiferromagnetic"}, "notes_on_the_results": {"notes": ["Holes: 4.55 mₑ along a, 67 normal to the ab plane and 140 along b, with a harmonic mean of 12.4. Their density-of-states mass, with all bands and valleys, is 12.8 mₑ. At the edge's own wavevector, the next band of its spin lies 2.70 eV lower. Among the states within 0.1 eV of the edge, that vertical distance falls to about 2.50 eV.", "The gap of these bands, 0.29 eV, is well under HSE06's, 1.48, but HSE06 can overstate the gaps of such compounds, so either may be the nearer.", "The real crystal may be a metal, without these band edges.", "The magnetic cell is twice as large as the crystal's primitive cell. That folds the bands, so the next band can be the same one, brought from another wavevector.", "The remaining notes are on the crystal's structure and ground state.", "Without a U, the gap in r²SCAN of a compound with moments on an open d shell can be several times too narrow."], "on_the_method": {"known_error": "We have no test on magnets or on bands as narrow as its electrons' and holes', whose masses depend strongly on the functional, and whose real carriers often hop as small polarons."}}, "run_times": {"this_property": ["r²SCAN single point with band energies, 5 runs (22 atoms, 147 k-points, spin-polarised): from 20 s (bands at 208 k-points) to 88 s (bands at 320 k-points) on 16 vCPUs, summing to 4.4 min.", "BoltzTraP2, band interpolation and Boltzmann transport (22 atoms, 8 bands, 227 irreducible k-points): 5 s on 4 vCPUs (AMD EPYC).", "Together these used 71 vCPU-minutes."]}}